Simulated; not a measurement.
{"formula": "CaRuSn2", "space_group": "Cmcm", "property": "plasma frequency and Fermi velocity", "method": {"name": "r²SCAN", "program": "The DFT code and BoltzTraP2 26.3.1", "known_error": "In our tests on 28 metals, its plasma frequencies missed the measured ones by 13% in the median and were mostly too high, most of all in the magnets Fe and FeSn, at 1.7 and 2.6 times the measured."}, "notes": ["BoltzTraP2 interpolated the bands from 505 irreducible k-points. The sums over the Fermi surface are at 300 K, without spin–orbit coupling. The plasma frequency is Drude's, unscreened. All electrons are taken to have one mean free path λ, which isn't calculated. Correlations that make electrons heavier are left out."], "values": {"plasma_frequency_eV": 4.14, "rms_fermi_velocity_1e5_m_per_s": 5.38, "resistivity_times_mean_free_path_1e-16_ohm_m2": 15.8, "lowest_plasma_frequency_eV": 2.79, "highest_plasma_frequency_eV": 4.92, "resistivity_times_mean_free_path_along_best_axis_1e-16_ohm_m2": 11.4, "resistivity_times_mean_free_path_along_worst_axis_1e-16_ohm_m2": 31.6}, "structure": {"cell": {"a": 4.309, "b": 10.938, "c": 7.585}, "sites": [["Ca", "4c", 0, 0.0641, 0.25], ["Ru", "4c", 0, 0.7878, 0.25], ["Sn", "8f", 0, 0.3519, 0.0476]], "relaxed_in": "r²SCAN", "starting_structure": "a calculated one from the Alexandria database"}, "ground_state": {"method": "r²SCAN", "program": "dft", "energy_above_hull_meV_per_atom": 14, "magnetic_order": "none"}, "notes_on_the_results": {"notes": ["The plasma frequency is 4.92 eV along a, 4.42 along c and 2.79 along b, with a root mean square of 4.14. On their own k-mesh, these sums have 0.51 states per eV and atom at the Fermi level.", "The resistivity times λ is 11.4 × 10⁻¹⁶ Ω m² along a, 14.1 along c and 31.6 along b, with a harmonic mean of 15.8."]}, "run_times": {"this_property": ["r²SCAN single point with band energies (8 atoms, 240 k-points, bands at 90 k-points): 22 s on 4 vCPUs (AMD EPYC).", "r²SCAN single point with band energies, 4 runs (8 atoms, 240 k-points): from 11 s (bands at 505 k-points) to 19 s (bands at 320 k-points) on 16 vCPUs (AMD EPYC), summing to 61 s.", "BoltzTraP2, band interpolation and Boltzmann transport, 3 runs (8 atoms, 5 bands): from 3 s (90 irreducible k-points) to 4 s (505 irreducible k-points) on 4 vCPUs (Intel Xeon), summing to 11 s.", "Together these used 18 vCPU-minutes."]}}